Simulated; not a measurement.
{"formula": "BaCuBe2F8", "space_group": "C2/m", "property": "refractive index and optical absorption", "method": {"name": "r²SCAN by independent particles, moved to HSE06's gap, without excitons, local fields, phonons or spin–orbit coupling", "program": "dft", "known_error": "We have no test on magnets, and in our tests on 54 other crystals with direct gaps over 1.2 eV, it missed the refractive index measured below the gap by 3% on average."}, "notes": ["The onsets share the error of HSE06's gap. In our tests on 44 magnetic insulators of 3d metals, HSE06 missed the measured gap, mostly an edge of absorption, by 0.7 eV on average, and was usually too wide.", "Coordinates of k are in the reciprocal axes of the conventional cell.", "The remaining notes are on the crystal's structure and ground state.", "r²SCAN can choose the wrong magnetic order, or give one to a crystal that really has none."], "caution": "Some of these results are doubtful; see the notes after them.", "structure": {"cell": {"a": 7.87, "b": 5.32, "c": 7.688, "beta": 97.7}, "sites": [["Ba", "2a", 0, 0, 0], ["Cu", "2c", 0, 0, 0.5], ["Be", "4i", 0.379, 0, 0.7129], ["F", "4i", 0.2372, 0, 0.5544], ["F", "4i", 0.3158, 0, 0.8973], ["F", "8j", 0.0103, 0.2604, 0.2952]], "relaxed_in": "r²SCAN", "starting_structure": "a calculated one from the Alexandria database"}, "values": {"refractive_index_at_long_wavelengths": 1.4, "electronic_permittivity": 1.96, "refractive_index_at_589_nm": 1.41, "refractive_index_at_589_nm_by_polarisation": {"along b": 1.4, "at 40° from a": 1.41, "at 47° from c": 1.41}, "birefringence_at_long_wavelengths": 0.015, "birefringence_at_589_nm": 0.016, "abbe_number": 120, "onset_of_direct_absorption_at_1_per_μm_eV": 7.73, "onset_above_band_gap_eV": 2.95, "onset_of_direct_absorption_at_10_per_μm_eV": 7.84, "direct_absorption_at_589_nm_per_μm": 0, "efficiency_of_an_ideal_solar_cell_0.5_μm_thick_by_direct_absorption_percent": 0.0}, "ground_state": {"method": "r²SCAN", "program": "dft", "energy_above_hull_meV_per_atom": 43, "magnetic_order": "ferromagnetic", "kind_of_order_is_decided_in_this_method": false}, "notes_on_the_results": {"notes": ["Every transition is moved up by 3.41 eV, which makes the least direct gap 4.80 eV, as in HSE06. The band gap in HSE06 is 4.78 eV, and without phonons nothing is absorbed between the two.", "The transition across r²SCAN's least direct gap, at the zone-boundary point k = (1, 0, 0), is forbidden or nearly so: its Kane energy 2|p|²/m is under 0.01 eV. No transition at that point up to 3.0 eV higher has a mean Kane energy of 1 eV.", "Direct absorption that is under 1 per μm, but can still matter in a thick piece, begins at the least direct gap of 4.80 eV.", "Some polarisation reaches 1 per μm at 5.67 eV, but from 5.73 to 7.71 eV none does, and only at 7.77 eV do they all. The first polarisation lies along b and the last at 17° from a, 90° apart. In between, the strongest absorption falls back to 0.00 per μm, at 5.87 eV.", "Up to 12 eV, the mean ε₂, smoothed by 0.1 eV, has peaks of 0.48 at 8.2 eV and 0.31 at 10.5 eV.", "The shift exceeds the gap that it corrects, so the strength of the absorption near the edge is uncertain. Where that absorption is strong, the index is uncertain too, even at long wavelengths. In a magnet one shift for all transitions is crude, and those within an ion's own shell, which colour many such crystals, are missing.", "A weaker band lies below the main absorption, and the onset at 1 per μm may be either's.", "The remaining notes are on the crystal's structure and ground state.", "The magnetic order is undecided, since the lowest states are too close to rank with confidence.", "The gap depends on the order: in r²SCAN and on the same k-points, another state, with opposed spins and no net moment, has a gap that is 0.10 eV wider.", "Without a U, the gap in r²SCAN of a compound with moments on an open d shell can be several times too narrow."]}, "run_times": {"this_property": ["HSE06 single point with band energies (12 atoms, 48 k-points, bands at 7 k-points, spin-polarised): 46 s on 16 vCPUs (Intel Xeon).", "r²SCAN single point with independent-particle optics (12 atoms, 256 k-points, 86 bands, k·p interpolation between the k-points, spin-polarised): 61 s on 16 vCPUs (Intel Xeon).", "r²SCAN single point with independent-particle optics (12 atoms, 256 k-points, 1 k-point for the optics, 21 empty bands, spin-polarised): 39 s on 16 vCPUs (Intel Xeon).", "Together these used 39 vCPU-minutes."]}}